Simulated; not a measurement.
{"title": "Selective deposition: the packing of a layer of triazole [1,2,4-triazole] on methylated amorphous SiO₂ (a model of SiOCH), with 2.8 Si–CH₃ and 1.4 OH per nm²", "series": [{"series": "Selective deposition: a layer of triazole [1,2,4-triazole] on each surface", "what_changes": "the surface"}, {"series": "Selective deposition: a layer of each inhibitor on methylated amorphous SiO₂ (a model of SiOCH), with 2.8 Si–CH₃ and 1.4 OH per nm²", "what_changes": "the inhibitor"}], "layer": "a layer of C₂H₂N₃ from triazole, held by N–Si bonds, in place of some of the face's OH", "equation": "triazole + OH* → C₂H₂N₃* + H₂O", "notation": "A star marks what is bound to the surface.", "method": {"slab": "The slab was cut from a glass that the learned potential PET-MAD-S 1.6 quenched from the melt, and that r²SCAN+rVV10 relaxed to zero stress. Its lower part is held, and the cut bonds there are capped with H or OH. That potential chose which silanols to condense, and CH₃ then took the place of four of the six OH that were left. One OH lies in the open, and the other is sheltered, on a Si that also bears a CH₃. r²SCAN+rVV10 relaxed that, and found none of a learned potential's annealed forms lower. For this record DFT relaxed all but the 34 held atoms of the slab's 109 (Si₂₉C₄H₂₀O₅₆), in a periodic cell of 12.05 by 12.04 Å at 91° (1.45 nm²) that is 27.5 Å high.", "dft": "Plane-wave PAW DFT, with a cutoff of 540 eV (around which the plane waves fade out), the Γ point alone, Gaussian smearing of 0.01 eV and a dipole correction. Each gas is one molecule in a box, at the same cutoff. Structures were converged on r²SCAN+rVV10's own forces, nearly always to 0.04 eV/Å, and to 0.1 unless a doubt says otherwise, by our optimiser, in which a learned potential only chooses the next point. Each energy is then a single point with a search for lower electronic states, magnetic ones included. The values in HSE06-D3(BJ), optB88-vdW, rev-vdW-DF2 and ωB97M-V are such single points on r²SCAN+rVV10's structures, and not those methods' own minima or saddles.", "form": "Its form is the product of a first reaction on the clean face: condensation of its N–H with the face's O–H group.", "search": "Molecules were added one at a time, from 189 starts in all, which the potential PET-MAD (PET-MAD-S 1.6, learned from r²SCAN without spin), with D3(BJ) added, relaxed and ranked. In that search each took the lowest site that was left, and the earlier ones kept theirs, though DFT may have preferred other sites at each coverage. The best were also annealed from 450 K with a second learned potential. At each listed coverage DFT took a few steps from the best few of each search, and relaxed the lowest. A lower packing may exist.", "lower_forms": "In r²SCAN+rVV10, a start from the face's shape under a tert-butyl inhibitor found the cell with 2 molecules 0.61 eV lower. DFT relaxed each such form, in which molecules or protons have moved, and perhaps some of the face's own atoms and bonds. The energies below are the lowest forms', but the structures, their other properties and the run times are the first search's."}, "known_errors": ["This method's transition states missed our check against measurements: r²SCAN+rVV10 put 18 of 19, mostly of small molecules on silicon and metals, lower against the gas than experiments do, and was off by 0.38 eV on average (76% of their mean size, or 3.7 decades in a rate at 250 °C), and rev-vdW-DF2 by 0.30 eV (59%). A second check judged r²SCAN+rVV10's mean errors by pass marks that we fixed beforehand. Its measurements are mostly of small molecules, and its desorptions mostly of weakly bound ones, near 200 K. The 55 free-energy barriers to desorption from metals were 22% off, mostly too high, which passes, but is no better than guessing one value for all (rev-vdW-DF2 was 30% off, mostly too low, and misses). Without Au and Ag r²SCAN+rVV10's error is 32%, which would miss. The 31 on bare oxides and graphite were 18% off, which passes (rev-vdW-DF2 was 29% off, and misses). The 20 prefactors of desorption were 1.5 decades off, mostly too high, which only just passes, but is no better than guessing one value for all. The 16 free-energy barriers to a first reaction on metals were 26% off, mostly too low, which misses (rev-vdW-DF2 was 26% off, mostly too low, and misses). The 14 free-energy barriers to a layer's decomposition on metals were 51% off, mostly too high, which misses, and is no better than guessing one value for all (rev-vdW-DF2 was 50% off, and misses). The worst was four times too high, in a perfect layer that left its fragments no free site, and 3 more layers gave no value. The 10 chances that a precursor reacts at a collision were 4.2 decades off, too high in 8, which misses, and is no better than guessing one value for all (rev-vdW-DF2 was 4.0 decades off, too high in 8, and misses). About half of those references are our estimates from the dose that saturates a face, whereas the calculation is for its best site. The 12 chances that H₂ or CH₄ reacts at a collision with a metal were 1.6 decades off, too high in 12, which passes (rev-vdW-DF2 was 1.0 decades off, too high in 10, and passes). The 43 full layers' densities were 27% off, which misses. On metals the outcome was right for 42 of 43 molecules that react on heating, and 18 of 27 that leave whole, which misses. Another 5 of its slowest cases hadn't ended. No rate was checked for a precursor of Mo, Ru or Hf, on a native oxide, or for any precursor on a layer.", "Of 30 random early layers that were searched again, twice as hard and from another seed, 28 (nine on conductors) were compared in r²SCAN+rVV10, as the other two had since been given another form. The full layer's count changed in 10 (36%), by one molecule in seven and by two in three, so its density is rough. At the same coverage the mean energy of adding moved by 0.05 eV on average (4% of its mean size), either way. The first molecule's moved by over 0.1 eV in five, and by 0.69 eV (32%) at most.", "This is one patch of 1.5 nm² of one glass, whose sites differ from each other and from other patches'. It has strained small rings, and hollows about 5 Å deep. Its methyls are all on top, where a real low-k film also has them inside, and often pores.", "Every molecule takes one form, that of the first on the clean face, and counts only if it lies about as close to the face as that. Later reactions, such as further bonds to the face or cross-links, are left out, as are the barriers to adding each molecule. The cell holds a whole number of molecules, so the density comes in steps of 0.69 per nm². A real layer has disorder and gaps that so small a cell can't show.", "Energies are electronic ones, extrapolated to no smearing, with no zero-point, thermal or entropy terms and no spin–orbit coupling. They hold for this slab and coverage, and the slab's size wasn't varied for this case.", "These are calculated steps on ideal slabs, and no forecast of whether or where a film grows, even where the methods agree. A rule that we built on such steps called 22 of 50 published cases of selective deposition rightly (44%), where always saying “no selectivity” gets 25.", "The SiOCH slab may not be in its lowest form. "], "doubts": ["Some of these results are doubtful; see the notes after them."], "coverages": {"about": "An energy of adding is the equation's, for each molecule that was added since the row before, and is negative where that is favourable. Heights are those of each molecule's top atom above the clean face's four highest heavy atoms. The hidden share and the widest opening (a circle's diameter) are of the molecules' van der Waals spheres, seen from straight above. The spacing is the mean distance to the nearest molecule's foot. Charges are Bader's, for each molecule's largest fragment. All but the energies are r²SCAN+rVV10's.", "in_order": [{"molecules": 0, "per_nm2": 0.0, "protons_on_the_face": {"O–H": 2}, "dipole_e_Å": -0.13, "levels_from_the_vacuum_eV": {"highest_filled": -7.73, "lowest_empty": -1.43}}, {"molecules": 1, "per_nm2": 0.7, "is": "the full layer", "energy_of_adding_eV": {"r²SCAN+rVV10": 0.35, "rev-vdW-DF2": 0.34, "optB88-vdW": 0.26, "HSE06-D3(BJ)": 0.29, "ωB97M-V": 0.29}, "bonds_to_the_face": {"N–Si": {"for_each_molecule": 1.0, "mean_Å": 1.75}}, "heights_Å": [1.6], "spacing_Å": 12.0, "hidden_share": 0.14, "widest_opening_Å": 11.1, "charge_e": -0.82, "protons_on_the_face": {"O–H": 1}, "dipole_e_Å": -0.32, "levels_from_the_vacuum_eV": {"highest_filled": -7.13, "lowest_empty": -1.61}}, {"molecules": 2, "per_nm2": 1.4, "is": "one more than the full layer", "bonds_to_the_face": {"N–Si": {"for_each_molecule": 1.0, "mean_Å": 1.76}}, "heights_Å": [1.7, 2.6], "spacing_Å": 5.1, "hidden_share": 0.23, "widest_opening_Å": 8.4, "charge_e": -0.83, "dipole_e_Å": -0.37, "levels_from_the_vacuum_eV": {"highest_filled": -6.93, "lowest_empty": -1.88}}]}, "full_layer": {"criterion": "By our own criterion the layer is full once further molecules would each gain over 0.6 eV less than the first, on average. That includes 0.1 eV, as its first molecule lies deeper than in the separate calculation on the clean face. The rest is the least limit that we use.", "molecules": 1, "per_nm2": 0.7, "count_by_each_method_among_the_listed_coverages": {"r²SCAN+rVV10": 1, "rev-vdW-DF2": 2, "optB88-vdW": 2, "HSE06-D3(BJ)": 1, "ωB97M-V": 2}}, "values": [{"quantity": "the energy of adding the first molecule", "eV": {"r²SCAN+rVV10": 0.35, "rev-vdW-DF2": 0.34, "optB88-vdW": 0.26, "HSE06-D3(BJ)": 0.29, "ωB97M-V": 0.29}, "agreement": "The slab's 5 methods with dispersion agree on the sign, and span 0.09 eV, or 26% of r²SCAN+rVV10's value."}], "structure": {"about": "The full layer as r²SCAN+rVV10 relaxed it, in Å, without the hydrogens on carbon. The vacuum lies along +z.", "cell_in_the_plane": [[12.05, 0.0], [-0.18, 12.04]], "molecules": ["C 11.29 1.40 17.02; N 12.43 1.30 17.66; C 13.20 0.60 16.79; N 12.61 0.26 15.66; N 11.35 0.78 15.82"], "atoms_of_the_face_that_they_are_bonded_to": "Si 10.29 0.68 14.43"}, "notes_on_the_results": {"doubts": ["By r²SCAN+rVV10 this form wouldn't be taken up in 100 s at 100 Pa and then stay for a second, between 100 and 300 °C, so the layer may not form.", "The layer that we call full hides 14% of the face, not counting the face's own groups, and has an opening 11.1 Å wide. Molecules in another form might fill that."]}, "run_times": ["search for a layer's packing with the learned potential PET-MAD and D3(BJ), 3 runs (116 to 130 atoms): 2 to 449 s each on 32 vCPUs (Intel Xeon).", "r²SCAN+rVV10 relaxation, with the learned potential PET-MAD choosing the steps, 2 runs (109 atoms): 27 to 42 s each on 16 vCPUs (AMD EPYC).", "r²SCAN+rVV10 single point, with a search for lower electronic states, 4 runs (109 to 119 atoms): 54 to 69 s each on 16 vCPUs (AMD EPYC).", "anneals by molecular dynamics, and relaxations with a learned potential, and not DFT, 2 runs (114 to 119 atoms): 26 to 44 s each on one shared H100.", "r²SCAN+rVV10 start of a relaxation, with the learned potential PET-MAD choosing the steps, 10 runs (114 to 119 atoms): 30 to 91 s each on 16 vCPUs (AMD EPYC).", "r²SCAN+rVV10 relaxation of a molecule in the DFT code, with the learned potential PET-MAD choosing the steps, 2 runs (3 to 8 atoms): 14 to 20 s each on 8 vCPUs (AMD EPYC).", "r²SCAN+rVV10 single point of a molecule in the DFT code, with a search for lower electronic states, 2 runs (3 to 8 atoms): 13 to 21 s each on 8 vCPUs (AMD EPYC).", "rev-vdW-DF2 single point, with a search for lower electronic states, 4 runs (109 to 119 atoms): 32 to 48 s each on 16 vCPUs (AMD EPYC).", "optB88-vdW single point, with a search for lower electronic states, 4 runs (109 to 119 atoms): 48 to 66 s each on 16 vCPUs (AMD EPYC).", "HSE06-D3(BJ) single point, with a search for lower electronic states, 4 runs (109 to 119 atoms): 13 to 15 s each on one H100.", "ωB97M-V single point, with a search for lower electronic states (109 atoms): 34 s on one H200.", "ωB97M-V single point, with a search for lower electronic states, 3 runs (109 to 119 atoms): 27 to 28 s each on one H100.", "rev-vdW-DF2 single point of a molecule in the DFT code, with a search for lower electronic states, 2 runs (3 to 8 atoms): 12 to 16 s each on 8 vCPUs (AMD EPYC).", "optB88-vdW single point of a molecule in the DFT code, with a search for lower electronic states, 2 runs (3 to 8 atoms): 11 to 15 s each on 8 vCPUs (AMD EPYC).", "HSE06-D3(BJ) single point of a molecule in the DFT code, with a search for lower electronic states, 2 runs (3 to 8 atoms): 11 to 16 s each on 8 vCPUs (AMD EPYC).", "ωB97M-V single point of a molecule in the DFT code, with a search for lower electronic states, 2 runs (3 to 8 atoms): 30 to 46 s each on 8 vCPUs (AMD EPYC)."]}